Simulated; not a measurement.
{"formula": "MnCrS4", "space_group": "C2/m", "property": "magnetocrystalline anisotropy and orbital moments", "method": {"name": "r²SCAN with spin–orbit coupling, in the projected form, by second variation, summed by tetrahedra, without the spins' canting", "program": "dft", "known_error": "On 20 ferromagnetic metals in our tests, given their measured structures and orders, it had the measured easy direction for 16 and the anisotropy constant within a factor of two for 10, but another order can reverse its sign. r²SCAN has no unique form for spins that can tilt. On 60 random magnets with small cells, in the DFT code but with smearing, older PAW data and coarser k-meshes, the spin–orbit part in its multicollinear form, which we trust less, differed from the projected form's by a median of 21%, and had the other sign for 6."}, "notes": ["These values belong to the calculated collinear order, which may well not be the real one, and another order would have others.", "The anisotropy field is 2K/M, the magnetic hardness is √(K/μ₀M²), and the bound on the energy product is for a coercivity as large as that field.", "The anisotropy is for 0 K, and includes the dipolar energy. We haven't tested the orbital moments against measurements.", "An element's sites are numbered as they come in the structure.", "The remaining notes are on the crystal's structure and ground state.", "Without a U, r²SCAN+rVV10 can turn an insulating sulfide or selenide with moments into a metal, as r²SCAN did GaV₄S₈ in our tests, though most such metals had no gap in HSE06 either.", "r²SCAN+rVV10 can give a metal moments that are too large, or that the real one lacks, and can choose the wrong order."], "structure": {"cell": {"a": 12.137, "b": 3.373, "c": 5.846, "beta": 118.65}, "sites": [["Mn", "2a", 0, 0, 0], ["Cr", "2d", 0, 0.5, 0.5], ["S", "4i", 0.1234, 0, 0.4532], ["S", "4i", 0.3772, 0, 0.0409]], "relaxed_in": "r²SCAN+rVV10", "starting_structure": "a calculated one from the Alexandria database"}, "values": {"anisotropy_constant_MJ_per_m3": 0.029, "anisotropy_energy_meV_per_magnetic_atom": 0.0094, "easy_axis": "b", "hard_axis": "[0.80 0 1]", "direction_is_clear_of_the_k_point_error": true, "anisotropy_field_T": 0.13, "magnetic_hardness_parameter": 0.33, "bound_on_the_energy_product_kJ_per_m3": 45, "spin_magnetisation_T": 0.57, "orbital_moments_μB": {"spins along b": {"Mn": 0.003, "Cr": -0.02, "S1": 0.003}, "spins along [−0.08 0 1]": {"Mn": 0.002, "Cr": -0.017, "S1": 0.003}}}, "ground_state": {"method": "r²SCAN+rVV10", "program": "dft", "energy_above_hull_meV_per_atom": 58, "magnetic_order": "ferromagnetic"}, "notes_on_the_results": {"notes": ["Spin–orbit coupling is added to the collinear state by second variation. In r²SCAN the spin moments within atomic spheres are Mn 3.04, Cr 2.52, S1 −0.19, S2 −0.17 μB. The magnetic atoms are taken to be those of Mn and Cr.", "The easiest direction is b. Spins along [−0.08 0 1] cost 0.0094 meV per magnetic atom more, and along [0.80 0 1], the hardest, 0.0723. The barrier between the first two is K = 0.0287 MJ/m³, to within about 0.0051 from the k-points and how they are summed.", "In meV per magnetic atom, the energy along [−0.08 0 1] less that along b is made of +0.0084 from spin–orbit coupling in second variation with smearing, −0.0002 from removing the smearing and +0.0012 from the dipolar fields between the atoms (without a sample's shape). Half the change in each element's spin–orbit energy is Mn −0.0124, Cr +0.0213, S −0.0007. That splits what two elements cause together equally between them, and would add up to the first part if second order were exact.", "Orbital moments are means over a site's atoms, projected on orthogonalised (Löwdin) atomic orbitals, in second variation, and positive where parallel to the atom's spin.", "The dipolar part is summed over the spin density of the run without spin–orbit coupling. It leaves out each atom's field on itself, taking an atom to be all the points that lie nearest to it.", "In its projected form, r²SCAN sees the spin density only along the direction that is being tested, so a tilt of the spins away from that direction has no exchange field. Symmetry lets the spins cant when they lie along some of these directions. The projected form leaves out the energy of that canting, which can exceed the whole anisotropy, and reverse its sign.", "The finest k-mesh has 3,072 points. The directions' energies are summed on it by tetrahedra, which have no smearing but converge more slowly with the k-mesh. The density, the spin and orbital moments and the elements' shares have a Gaussian smearing of 0.1 eV. The PAW data and the cutoff, of 528 eV, are the defaults of the DFT code."]}, "run_times": {"this_property": ["r²SCAN single point (6 atoms, 384 k-points, spin-polarised): 43 s on 4 vCPUs (Intel Xeon).", "NumPy and SciPy, dipolar sum over the spin density: 6 s on 4 vCPUs (Intel Xeon).", "r²SCAN single point with force-theorem magnetic anisotropy, continued from the converged state, 2 runs (6 atoms, 384 k-points, spin-polarised): 2.8 min and 5.9 min (3,072-point k-mesh for the non-self-consistent bands) on 4 vCPUs (Intel Xeon).", "Together these used 38 vCPU-minutes."]}}